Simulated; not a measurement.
{"formula": "(H3O)2KAlF6", "space_group": "Pa-3", "property": "relaxed structure and formation energy", "method": {"name": "r²SCAN", "program": "dft", "known_error": "On oxides and halides in our tests, it missed measured formation enthalpies by 0.07 eV per atom and volumes by 1% on average. Its competing phases and elements may have used one too. Put on one zero, their energies agreed within 0.13 meV per atom in nine of ten, but about one magnetic run in fifty ended in another state."}, "notes": ["A learned potential took the relaxation's first steps, and DFT finished it. No distortion of lower symmetry was looked for, except any that an order of spins or orbitals brings, so the crystal may be unstable against one.", "The hull is built from a list of measured and predicted phases of these elements, in the same method. Most of those were relaxed by a learned potential and then loosely by DFT, which in a few left the potential's cell as it was.", "The formation energy leaves out zero-point energy, which matters with so much hydrogen.", "Our list of phases has no other structure of this formula, so none was compared.", "The gap in r²SCAN is typically 20 to 30% too narrow, by our tests."], "values": {"formation_energy_eV_per_atom": -2.215, "energy_above_hull_meV_per_atom": 0, "cohesive_energy_eV_per_atom": 4.05, "band_gap_eV": 7.91, "gap_is_direct": false, "least_direct_gap_eV": 7.92, "density_g_per_cm3": 2.28, "volume_Å3_per_atom": 9.95, "magnetic_order": "none", "dimensions_of_bonding": 3, "is_polar": false, "nearest_neighbours_Å": {"O–H": 1.02, "H–F": 1.43, "Al–F": 1.81, "K–F": 2.7}, "neighbours": {"K": "6 F at 2.70 Å and 2 O at 2.88 Å [KF₆O₂ cube]", "Al": "6 F at 1.81 Å [AlF₆ octahedron]", "O": "3 H at 1.02 Å and 1 K at 2.88 Å", "H": "1 O at 1.02 Å, facing 1 F at 1.43 Å (O–H···F 174°)", "F": "1 H at 1.43 Å (bonded to another atom), 1 Al at 1.81 Å and 1 K at 2.70 Å"}, "lowest_mixture_of_other_formulas": [{"formula": "(H3O)F", "space_group": "Pnma", "share_of_atoms": 0.625, "formation_energy_eV_per_atom": -1.333, "structure_is_from": "the Materials Project"}, {"formula": "KAlF4", "space_group": "P2_1/m", "share_of_atoms": 0.375, "formation_energy_eV_per_atom": -3.653, "structure_is_from": "the Materials Project"}], "energy_above_that_mixture_meV_per_atom": -12}, "measured": ["Measured at an unlisted temperature: a = 8.646 Å (Frenzen and Massa, Acta Crystallographica C, 1990; COD 9007739). The relaxed volume is 1.5% smaller. In the measured cell, the relaxed fractional coordinates put every atom but H within 0.06 Å of its measured place, and every H within 0.14 Å. A measured place of H is often rough, above all where it was found with X-rays, which hardly see H and put it too near the atom that it is bonded to.", "Measured: volume 10.10 Å³/atom (diffraction)."], "structure": {"cell": {"a": 8.602}, "sites": [["K", "4a", 0, 0, 0], ["Al", "4b", 0.5, 0.5, 0.5], ["O", "8c", 0.1934, 0.1934, 0.1934], ["H", "24d", 0.1375, 0.2017, 0.6993], ["F", "24d", 0.0491, 0.0606, 0.6959]], "relaxed_in": "r²SCAN", "before_relaxation": {"source": "a measured one from the Crystallography Open Database", "space_group": "Pa-3", "cell": {"a": 8.646}, "sites": [["K", "4a", 0, 0, 0], ["Al", "4b", 0.5, 0.5, 0.5], ["O", "8c", 0.1971, 0.1971, 0.1971], ["H", "24d", 0.151, 0.208, 0.705], ["F", "24d", 0.0488, 0.0601, 0.6946]]}}, "notes_on_the_results": {"notes": ["The formation energy is relative to bcc K, fcc Al, O₂ molecules, H₂ molecules and F₂ molecules.", "The relaxed crystal is itself among the listed phases, one from the Materials Project, and the Materials Project or the COD lists a sample in its space group.", "No moments survive from a start with parallel spins.", "The band gap is indirect, from R to Γ. The least direct gap lies at Γ."]}, "run_times": {"relaxation_and_ground_state": ["The learned potential PET-MAD, first guess at the structure, which DFT may not use (64 atoms): 26 s on 4 vCPUs (AMD EPYC).", "r²SCAN single point, 2 runs (64 atoms): 10 s (3×3×3 k-mesh, spin-polarised) and 11 s (54 k-points) on 16 vCPUs (AMD EPYC).", "r²SCAN relaxation (64 atoms, 3×3×3 k-mesh, 5 steps): 13 s on 16 vCPUs (AMD EPYC).", "r²SCAN single point with band energies, 2 runs (64 atoms, 3×3×3 k-mesh): 16 s (bands at 31 k-points) and 18 s (bands at 35 k-points) on 16 vCPUs (AMD EPYC).", "Together these used 20 vCPU-minutes."]}}